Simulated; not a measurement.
{"formula": "Li2CuO2", "space_group": "Immm", "property": "Bader charges", "method": {"name": "r²SCAN+U (U = 3 eV on Cu), with Bader's analysis of the density", "program": "our DFT code", "known_error": "In our tests on over 100 crystals, our DFT code's and VASP's mean charges of an element differed by 0.01 e in the median, and by about 0.3 e at most, in perchlorates, where our DFT code's match a calculation with all the electrons."}, "notes": ["A Bader charge is not an oxidation state: in a salt it's usually smaller, and in an alloy it also counts how the atoms share the space.", "Our own script averages the atoms' charges, and gives any maximum of the density on a bond between two like atoms of a non-metal or metalloid to those atoms.", "The remaining notes are on the crystal's structure and ground state.", "In our tests on ten oxides and oxychlorides of divalent Cu, the gap in r²SCAN with a U missed measured ones by 0.4 eV on average, and was from 1.0 too narrow to 0.4 too wide.", "r²SCAN+U can choose the wrong magnetic order, or give one to a crystal that really has none."], "structure": {"cell": {"a": 2.861, "b": 3.649, "c": 9.295}, "sites": [["Li", "4i", 0, 0, 0.2878], ["Cu", "2a", 0, 0, 0], ["O", "4j", 0.5, 0, 0.1436]], "relaxed_in": "r²SCAN+U (U = 3 eV on Cu)", "starting_structure": "a measured one from the Crystallography Open Database"}, "values": {"mean_charges_e": {"Li": 0.88, "Cu": 1.05, "O": -1.41}, "mean_basin_volumes_Å3": {"Li": 2.9, "Cu": 13.1, "O": 14.8}}, "ground_state": {"method": "r²SCAN+U", "program": "our DFT code", "energy_above_hull_meV_per_atom": 0, "magnetic_order": "antiferromagnetic"}, "run_times": {"this_property": ["Our DFT code, r²SCAN+U single point with Bader charges (10 atoms, 400 k-points, spin-polarised): 52 s on 4 vCPUs (AMD EPYC)."]}}